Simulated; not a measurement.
{"formula": "AlCrWO6", "space_group": "P-31c", "property": "refractive index and optical absorption", "method": {"name": "r²SCAN+U by independent particles, moved to HSE06's gap, without excitons, local fields, phonons or spin–orbit coupling", "program": "dft", "known_error": "We have no test on magnets, and in our tests on 54 other crystals with direct gaps over 1.2 eV, it missed the refractive index measured below the gap by 3% on average."}, "notes": ["In a magnet one shift for all transitions is crude, and those within an ion's own shell, which colour many such crystals, are missing. If p, d or f levels of W form a band edge, spin–orbit coupling mixes them, which can brighten a weak or forbidden transition, though not one that parity forbids, and can shrink the spread between polarisations.", "The onsets share the error of HSE06's gap. In our tests on 44 magnetic insulators of 3d metals, HSE06 missed the measured gap, mostly an edge of absorption, by 0.7 eV on average, and was usually too wide.", "The remaining notes are on the crystal's structure and ground state.", "In our tests on oxides, the gap in r²SCAN with a U missed measured ones by 0.5 eV on average, and was about as often too wide as too narrow.", "r²SCAN+U can choose the wrong magnetic order, or give one to a crystal that really has none."], "caution": "Some of these results are doubtful; see the notes after them.", "values": {"refractive_index_at_long_wavelengths": 2.27, "electronic_permittivity": 5.14, "refractive_index_at_589_nm": 2.36, "refractive_index_at_589_nm_by_polarisation": {"across c": 2.37, "along c": 2.34}, "birefringence_at_long_wavelengths": 0.048, "birefringence_at_589_nm": 0.037, "abbe_number": 17, "onset_of_direct_absorption_at_1_per_μm_eV": 3.57, "onset_above_band_gap_eV": 0.12, "onset_of_direct_absorption_at_10_per_μm_eV": 3.85, "direct_absorption_at_589_nm_per_μm": 0, "efficiency_of_an_ideal_solar_cell_0.5_μm_thick_by_direct_absorption_percent": 1.0}, "structure": {"cell": {"a": 4.891, "c": 8.639}, "sites": [["Al", "2c", "1/3", "2/3", 0.25], ["Cr", "2b", 0, 0, 0], ["W", "2d", "2/3", "1/3", 0.25], ["O", "12i", 0.0027, 0.3442, 0.1313]], "relaxed_in": "r²SCAN+U (U = 1 eV on Cr and 3 eV on W)", "starting_structure": "a calculated one from the Alexandria database"}, "ground_state": {"method": "r²SCAN+U", "program": "dft", "energy_above_hull_meV_per_atom": 91, "magnetic_order": "antiferromagnetic"}, "notes_on_the_results": {"notes": ["Every transition is moved up by 1.10 eV, which makes the least direct gap 3.56 eV, as in HSE06. The band gap in HSE06 is 3.45 eV, and without phonons nothing is absorbed between the two.", "The transition across r²SCAN+U's least direct gap is forbidden or nearly so: its Kane energy 2|p|²/m is under 0.01 eV. The first transition at that point whose mean Kane energy is 1 eV or more lies 1.03 eV higher.", "Some polarisation reaches 1 per μm at 3.56 eV, and at 3.67 eV all of them do, a spread of 0.11 eV. By axis, it is first reached at 3.57 eV across c and 3.58 eV along c.", "Up to 11 eV, the mean ε₂, smoothed by 0.1 eV, has a peak of 7.1 at 6.2 eV.", "The order of its spins splits polarisations that the given structure makes alike, so the spread of the onsets is unsure, and the birefringence may owe something to that order."]}, "run_times": {"this_property": ["HSE06 single point with band energies (36 atoms, 24 k-points, bands at 8 k-points, spin-polarised): 1.9 min on 16 vCPUs (AMD EPYC).", "r²SCAN+U single point with independent-particle optics (36 atoms, 160 k-points, 261 bands, k·p interpolation between the k-points, spin-polarised): 2.9 min on 16 vCPUs (AMD EPYC).", "r²SCAN+U single point with independent-particle optics (36 atoms, 160 k-points, 1 k-point for the optics, 87 empty bands, spin-polarised): 56 s on 16 vCPUs (AMD EPYC).", "Together these used 91 vCPU-minutes."]}}